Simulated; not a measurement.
{"material": "amorphous Al₄₅La₃₂Hf₂₃ oxide", "family": "amorphous high-κ oxides", "design": {"base": "Al", "second": "La", "second_percent": 32, "third": "Hf", "third_percent": 23, "fourth": null, "fourth_percent": 0, "nitrogen": 0}, "nominal_atomic_percent": {"Al": 17.21, "Hf": 8.8, "La": 12.24, "O": 61.76}, "method": "One cell of this glass, which learned potentials quenched from the melt and DFT then relaxed. One cell's values scatter about the glass's. Springs kept the hot anions from pairing. So fast a quench leaves more disorder than a real glass has, and the composition may really crystallise or unmix. VASP then calculated the cells in r²SCAN+rVV10 at one k-point, without spin. A cell counts as relaxed if no force is over 0.15 eV/Å. A learned potential proposes how the ions follow a strain or a field, and directions in which it slides are pinned. That can leave one cell's modulus a fifth too high. The moduli are Voigt's averages, an upper bound. Neighbours are counted within 1.32 times the cation's usual distance to its three nearest anions, and their means are over the cations. The mean bond length averages each kind of bond's median. The formation energy is from the elements' crystals and molecules, whose runs had their own cutoff and k-meshes, with no correction. The electrons' responses are plain r²SCAN's. The spectrum is of independent electrons on a finer mesh, with the empty bands raised by HSE06's shift. Tauc's line is fitted where α is 30,000 to 200,000 per cm, and no gap is given where it ends well below the cells' lowest transitions. The index is at 633 nm, from ε∞ in a finite field, with that spectrum's dispersion.", "check_against_measurements": {"summary": "Against measurements on dense films and bulk glasses of oxides and oxynitrides, this method's mean error, and its root-mean-square error in a change, were: density 1% low and 5% (45 cases); Young's modulus 18% low and 21% (29 cases); index 1% high and 3% (34 cases); dielectric constant κ 3% low and 37% (76 cases); Tauc gap 13% low and 23% (31 cases, and 1 with no value). Over amorphous materials of all sorts, they were 1% high and 2% for 50 bond lengths, and 1% high and 13% for 53 coordination numbers. No formation energy or thermal conductivity was compared.", "properties": {"density": {"bar": "met", "least_change_taken_as_resolved": "12%"}, "Young's modulus": {"bar": "missed, with an error in a change of 21% (23% among films), against a bar of 11% and 64% for predicting no change", "least_change_taken_as_resolved": "26%"}, "refractive index": {"bar": "missed, with an error in a change of 4.1% among films, against a bar of 3.5% and 19% for predicting no change", "least_change_taken_as_resolved": "7%"}, "dielectric constant κ": {"bar": "missed, with an error in a change of 37% (45% among films), against a bar of 15% and 90% for predicting no change", "least_change_taken_as_resolved": "57%"}, "Tauc gap": {"bar": "missed, with an error in a change of 23%, against a bar of 9% and 39% for predicting no change", "least_change_taken_as_resolved": "26%"}, "mean bond length": {"bar": "missed, with an error in a change of 2.7% among films, against a bar of 2% and 22% for predicting no change", "least_change_taken_as_resolved": "4%"}, "mean coordination number": {"bar": "missed, with an error in a change of 13% (15% among films), against a bar of 10% and 69% for predicting no change", "least_change_taken_as_resolved": "17%"}}}, "atoms_in_the_cell": {"Al": 17, "Hf": 9, "La": 13, "O": 63}, "density_g_per_cm3": 5.855, "youngs_modulus_gpa": 117.872, "mean_coordination": 5.769, "mean_bond_length_angstrom": 2.181, "formation_energy_ev_per_atom": -3.547, "static_dielectric_constant": 14.679, "refractive_index": 1.906, "tauc_gap_ev": 5.87, "bulk_modulus_gpa": 108.641, "shear_modulus_gpa": 44.676, "electronic_dielectric_constant": 3.548, "hse06_gap_between_levels_at_gamma_ev": 5.221, "failures": [], "structure_from_the_learned_potential": {"cubic_cell_side_angstrom": 11.166, "positions_angstrom": {"Al": [[5.124, 9.978, 1.283], [4.779, 6.514, 4.13], [7.578, 5.169, 4.469], [8.561, 5.756, 1.538], [0.124, 1.007, 0.293], [5.726, 2.452, 8.174], [0.42, 8.427, 4.987], [4.419, 9.124, 8.674], [4.402, 5.03, 1.322], [2.906, 4.034, 8.147], [5.632, 0.02, 10.149], [4.369, 9.481, 5.28], [10.057, 8.904, 9.959], [8.984, 6.681, 6.8], [1.129, 6.093, 6.793], [4.945, 3.905, 5.732], [9.972, 6.101, 9.083]], "Hf": [[7.386, 9.679, 7.28], [0.259, 2.926, 6.073], [2.191, 9.242, 10.906], [9.536, 2.573, 2.701], [2.517, 7.731, 2.579], [3.595, 6.344, 9.733], [1.676, 9.146, 7.528], [10.626, 5.444, 3.817], [10.124, 8.269, 1.861]], "La": [[5.244, 1.322, 3.208], [0.814, 4.97, 0.463], [2.505, 3.832, 3.569], [3.08, 2.022, 0.074], [7.516, 8.709, 3.96], [1.552, 0.109, 3.126], [10.429, 11.137, 7.912], [8.186, 11.11, 1.087], [9.385, 2.885, 9.649], [3.37, 1.071, 6.564], [7.063, 7.282, 10.382], [7.977, 2.057, 5.865], [6.573, 3.181, 11.134]], "O": [[10.047, 2.256, 7.354], [6.071, 9.586, 5.687], [8.706, 2.636, 0.885], [8.21, 8.131, 6.279], [0.513, 9.326, 9.372], [2.979, 1.703, 2.438], [0.011, 9.515, 6.292], [8.355, 6.202, 8.387], [8.107, 7.453, 1.695], [3.167, 4.272, 9.846], [6.636, 3.977, 5.295], [2.825, 4.229, 1.289], [0.943, 8.517, 1.342], [5.319, 3.607, 1.857], [9.01, 5.623, 5.393], [7.189, 0.915, 10.453], [1.555, 11.123, 0.386], [5.122, 5.728, 11.025], [10.625, 1.008, 1.974], [1.554, 9.057, 3.819], [5.854, 1.517, 6.713], [1.587, 7.591, 6.07], [7.904, 1.589, 3.423], [10.765, 4.675, 9.596], [5.013, 0.566, 0.819], [6.273, 9.531, 0.032], [1.291, 1.724, 4.94], [10.413, 7.504, 4.054], [3.684, 9.457, 6.979], [5.902, 10.155, 8.577], [3.862, 10.197, 10.06], [9.893, 3.115, 4.723], [6.517, 6.497, 4.12], [4.131, 6.288, 2.503], [0.769, 2.601, 11.122], [4.077, 5.271, 5.098], [5.146, 7.494, 8.984], [9.319, 9.692, 2.944], [0.723, 4.874, 5.537], [1.833, 2.921, 7.397], [3.728, 10.975, 4.587], [2.558, 7.002, 0.129], [4.527, 3.675, 7.468], [10.706, 6.553, 7.488], [1.416, 6.133, 3.172], [7.207, 3.174, 8.7], [6.121, 10.196, 2.721], [9.69, 9.544, 0.356], [10.156, 0.737, 10.164], [3.515, 9.245, 1.466], [10.285, 6.114, 1.799], [1.655, 11.108, 7.646], [0.096, 3.84, 2.656], [10.011, 7.225, 10.39], [7.931, 5.165, 0.051], [4.049, 8.101, 4.24], [8.526, 4.717, 3.004], [2.404, 5.705, 7.923], [2.746, 8.222, 9.049], [4.12, 2.641, 4.851], [8.473, 11.103, 6.59], [8.831, 9.346, 8.782], [4.824, 1.631, 9.445]]}}, "structure_relaxed_by_dft": {"cubic_cell_side_angstrom": 11.143, "positions_angstrom": {"Al": [[5.114, 9.966, 1.306], [4.755, 6.511, 4.139], [7.548, 5.152, 4.451], [8.542, 5.736, 1.525], [0.121, 1.01, 0.311], [5.721, 2.402, 8.118], [0.397, 8.408, 4.973], [4.406, 9.125, 8.655], [4.397, 5.033, 1.3], [2.932, 4.033, 8.142], [5.605, 0.02, 10.139], [4.353, 9.46, 5.271], [10.036, 8.874, 9.947], [8.97, 6.662, 6.78], [1.152, 6.074, 6.766], [4.92, 3.917, 5.717], [9.967, 6.088, 9.058]], "Hf": [[7.359, 9.654, 7.265], [0.271, 2.92, 6.072], [2.187, 9.229, 10.891], [9.489, 2.568, 2.714], [2.511, 7.701, 2.567], [3.617, 6.348, 9.704], [1.668, 9.117, 7.512], [10.586, 5.409, 3.819], [10.112, 8.24, 1.859]], "La": [[5.264, 1.34, 3.239], [0.807, 4.981, 0.464], [2.486, 3.844, 3.548], [3.077, 2.028, 0.095], [7.521, 8.687, 3.962], [1.55, 0.106, 3.124], [10.403, 11.092, 7.908], [8.166, 11.098, 1.084], [9.385, 2.879, 9.641], [3.337, 1.074, 6.537], [7.078, 7.301, 10.345], [7.976, 2.087, 5.927], [6.551, 3.192, 11.069]], "O": [[10.051, 2.235, 7.356], [6.051, 9.539, 5.683], [8.659, 2.633, 0.898], [8.201, 8.115, 6.27], [0.506, 9.294, 9.353], [2.972, 1.714, 2.437], [0.003, 9.505, 6.275], [8.347, 6.195, 8.372], [8.086, 7.434, 1.696], [3.213, 4.267, 9.837], [6.598, 3.945, 5.243], [2.823, 4.233, 1.272], [0.94, 8.49, 1.316], [5.309, 3.588, 1.798], [8.973, 5.59, 5.389], [7.156, 0.938, 10.43], [1.549, 11.106, 0.396], [5.136, 5.745, 11.002], [10.586, 1.004, 1.98], [1.512, 9.027, 3.788], [5.811, 1.462, 6.653], [1.582, 7.581, 6.05], [7.872, 1.584, 3.456], [10.775, 4.661, 9.545], [5.013, 0.573, 0.833], [6.259, 9.523, 0.04], [1.284, 1.709, 4.937], [10.368, 7.465, 4.058], [3.667, 9.448, 6.964], [5.889, 10.153, 8.569], [3.856, 10.196, 10.045], [9.879, 3.136, 4.726], [6.494, 6.49, 4.12], [4.117, 6.25, 2.515], [0.757, 2.606, 11.108], [4.039, 5.287, 5.121], [5.156, 7.503, 8.948], [9.325, 9.669, 2.955], [0.731, 4.863, 5.515], [1.849, 2.938, 7.38], [3.711, 10.95, 4.573], [2.582, 6.985, 0.142], [4.544, 3.655, 7.45], [10.698, 6.537, 7.458], [1.395, 6.119, 3.145], [7.254, 3.084, 8.544], [6.127, 10.188, 2.732], [9.649, 9.507, 0.361], [10.122, 0.725, 10.17], [3.506, 9.233, 1.471], [10.26, 6.095, 1.796], [1.621, 11.082, 7.626], [0.084, 3.821, 2.648], [10.012, 7.195, 10.381], [7.948, 5.15, 0.016], [4.015, 8.091, 4.225], [8.495, 4.701, 2.99], [2.423, 5.705, 7.913], [2.753, 8.215, 9.043], [4.09, 2.657, 4.836], [8.454, 11.082, 6.59], [8.778, 9.291, 8.791], [4.813, 1.639, 9.419]]}}, "run_times": ["melt and quench on the learned potential PET-MAD-S 1.6 (with VASP's single points, to correct its pressure), 6 runs (102 atoms): 7,310 to 8,682 s each on 4 vCPUs (AMD EPYC).", "r²SCAN+rVV10 relaxation in VASP, 6 runs (102 atoms): 322 to 1,384 s each on 16 vCPUs (AMD EPYC, Intel Xeon).", "r²SCAN response to a field in VASP, 4 runs (102 atoms): 1,237 to 2,569 s each on 16 vCPUs (AMD EPYC, Intel Xeon).", "r²SCAN+rVV10 force constants in VASP, 4 runs (102 atoms): 1,139 to 2,173 s each on 16 vCPUs (AMD EPYC).", "r²SCAN+rVV10 elastic constants in VASP, 6 runs (102 atoms): 1,082 to 4,546 s each on 16 vCPUs (AMD EPYC).", "HSE06 levels in VASP, 4 runs (102 atoms): 302 to 428 s each on 16 vCPUs (AMD EPYC, Intel Xeon).", "r²SCAN optical spectrum in VASP, 4 runs (102 atoms): 592 to 1,239 s each on 16 vCPUs (AMD EPYC)."]}